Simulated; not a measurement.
{"formula": "Ga2Se3", "space_group": "I4_1md", "property": "phonon spectrum", "method": {"name": "harmonic phonons by finite displacements in r²SCAN+rVV10", "program": "The DFT code for the forces and phonopy 4.13 for the interpolation, with our own scripts for the force constants and sums", "known_error": "In our tests of r²SCAN on insulators without moments, the highest optical frequency at Γ, without any longitudinal shift, was typically 1.3% from the measured one (91 crystals) and the entropy at 298 K 1.2% (62), with nine in ten within about 6 and 4%, but one soft polar mode was 30% too low."}, "notes": ["The force constants are from frozen waves at 4 distinct wavevectors, on a superlattice that is at least 14 Å across.", "The LO–TO splitting is from Born charges and ε∞ found by perturbation theory with r²SCAN.", "The optical frequencies at Γ are without the shift of the longitudinal modes.", "The sums over the modes are given whether or not the crystal survives to each temperature, and leave out anharmonicity and thermal expansion.", "An instability between the calculated wavevectors could be missed, as could a weak one to a uniform strain.", "The Debye temperature is that of a Debye spectrum with the same mean frequency, and can lie far from the usual one, which rests on the sound waves.", "The dispersion's lines are in the reciprocal axes of the conventional cell, and run from Γ up to the wave that doubles the primitive cell. A point with * is interpolated, which is least sure for the lowest branches, and can make a real mode imaginary. At ζ = 0 the longitudinal modes have their shift for that direction.", "Wavevectors q are in the reciprocal axes of the conventional cell.", "The remaining notes are on the crystal's structure and ground state.", "The gap in r²SCAN+rVV10 is typically 20 to 30% too narrow, by our tests."], "caution": "The crystal's structure or ground state is in some doubt; see the notes after the results.", "values": {"has_imaginary_modes": false, "highest_frequency_cm-1": 315, "optical_frequencies_at_gamma_cm-1": [51, 51, 54, 65, 65, 81, 85, 85, 95, 127, 168, 184, 186, 187, 187, 188, 213, 214, 214, 230, 240, 240, 255, 277, 277, 290, 307], "highest_longitudinal_frequency_at_gamma_cm-1": 315, "frequencies_at_zone_boundary_cm-1": {"q = (1/2, 0, 1/2)": [23, 36, 38, 48, 60, 63, 73, 81, 86, 89, 99, 110, 129, 150, 175, 182, 185, 188, 189, 208, 217, 221, 238, 238, 251, 254, 275, 285, 291, 306], "q = (0, 0, 1)": [29, 29, 49, 49, 65, 65, 69, 69, 84, 84, 105, 105, 160, 160, 180, 180, 184, 184, 188, 188, 221, 221, 233, 233, 262, 262, 273, 273, 294, 294], "q = (1/2, 1/2, 0)": [30, 30, 49, 49, 69, 69, 82, 82, 93, 93, 110, 110, 126, 126, 175, 175, 186, 186, 201, 201, 219, 219, 242, 242, 250, 250, 284, 284, 296, 296]}, "dispersion_cm-1": {"(ζ, 0, 0)": {"ζ = 0": [0, 0, 0, 51, 52, 54, 65, 65, 81, 85, 86, 95, 127, 168, 184, 186, 187, 188, 193, 213, 214, 230, 233, 240, 241, 255, 277, 290, 293, 307], "ζ = 1/2*": [29, 35, 40, 48, 63, 66, 72, 81, 83, 86, 97, 110, 125, 152, 175, 182, 186, 188, 190, 208, 218, 224, 237, 238, 249, 253, 275, 288, 295, 300], "ζ = 1": [29, 29, 49, 49, 65, 65, 69, 69, 84, 84, 105, 105, 160, 160, 180, 180, 184, 184, 188, 188, 221, 221, 233, 233, 262, 262, 273, 273, 294, 294]}, "(ζ, ζ, 0)": {"ζ = 0": [0, 0, 0, 51, 52, 54, 65, 65, 81, 85, 86, 95, 127, 168, 184, 186, 187, 188, 193, 213, 214, 230, 233, 240, 241, 255, 277, 290, 293, 307], "ζ = 1/4*": [22, 36, 38, 51, 61, 63, 66, 78, 81, 93, 94, 97, 123, 155, 176, 183, 185, 188, 197, 210, 215, 226, 237, 244, 245, 250, 283, 287, 291, 304], "ζ = 1/2": [30, 30, 49, 49, 69, 69, 82, 82, 93, 93, 110, 110, 126, 126, 175, 175, 186, 186, 201, 201, 219, 219, 242, 242, 250, 250, 284, 284, 296, 296]}, "(0, 0, ζ)": {"ζ = 0": [0, 0, 0, 51, 51, 54, 65, 65, 81, 85, 85, 95, 131, 168, 184, 187, 187, 187, 188, 213, 214, 214, 240, 240, 253, 255, 277, 277, 290, 315], "ζ = 1/2*": [24, 24, 45, 51, 51, 63, 63, 65, 77, 93, 95, 95, 141, 167, 184, 185, 185, 186, 186, 203, 216, 216, 237, 237, 256, 259, 275, 275, 290, 307], "ζ = 1": [29, 29, 49, 49, 65, 65, 69, 69, 84, 84, 105, 105, 160, 160, 180, 180, 184, 184, 188, 188, 221, 221, 233, 233, 262, 262, 273, 273, 294, 294]}}, "density_of_states": {"bin_width_cm-1": 20, "percent_of_modes": [0, 6, 8, 11, 10, 4, 3, 3, 5, 13, 7, 7, 9, 3, 8, 2]}, "mean_frequency_cm-1": 160, "mean_frequency_by_element_cm-1": {"Ga": 178, "Se": 148}, "debye_temperature_of_the_mean_frequency_K": 307, "widest_gap_cm-1": 10, "branch_groups": [{"branches": 12, "range_cm-1": [0, 111], "kinetic_energy_percent": {"Se": 64, "Ga": 36}}, {"branches": 14, "range_cm-1": [118, 263], "kinetic_energy_percent": {"Se": 63, "Ga": 37}}, {"branches": 4, "range_cm-1": [273, 315], "kinetic_energy_percent": {"Ga": 64, "Se": 36}}], "zero_point_energy_meV_per_atom": 29.7, "vibrational_free_energy_meV_per_atom": {"50 K": 29, "100 K": 23, "200 K": 1, "298 K": -33, "600 K": -178, "1000 K": -430}, "vibrational_entropy_J_per_K_mol_atoms": {"50 K": 6.0, "100 K": 14.6, "200 K": 28.0, "298 K": 37.1, "600 K": 53.9, "1000 K": 66.6}, "isochoric_heat_capacity_J_per_K_mol_atoms": {"50 K": 8.8, "100 K": 16.1, "200 K": 21.9, "298 K": 23.5, "600 K": 24.6, "1000 K": 24.8}, "isochoric_specific_heat_at_298_K_J_per_g_K": 0.312, "mean_on_site_force_constant_N_per_m": {"Ga": 162, "Se": 132}, "rms_displacement_along_one_axis_at_298_K_Å": {"Ga": 0.118, "Se": 0.134}, "rms_displacement_along_one_axis_at_0_K_Å": {"Ga": 0.046, "Se": 0.048}, "rms_displacement_by_axis_at_298_K_Å": {"Ga": {"c": 0.12, "perpendicular to c": 0.117}, "Se": {"c": 0.121, "perpendicular to c": 0.141}}}, "measured": ["Measured on Ga2Se3 (α, F-43m): heat capacity 116.3 J/(mol K) (298 K).", "Measured on Ga2Se3 (cubic zinc blende with disordered cation vacancies, F-43m): heat capacity 120.6 J/(mol K), or 24.12 J/(K·mol of atoms) (powder, 298 K, Tian-Calvet and relaxation calorimetry).", "Measured on Ga2Se3 (cubic, F-43m): standard entropy 179 J/(mol K), or 35.8 J/(K·mol of atoms).", "Measured on Ga2Se3 (α, F-43m): standard entropy 180 J/(mol K) (298 K).", "Measured on Ga2Se3 (phase not stated): standard entropy 184 J/(mol K), or 36.8 J/(K·mol of atoms) (298 K, emf cell)."], "structure": {"cell": {"a": 7.072, "c": 10.95}, "sites": [["Ga", "8b", 0, 0.2328, 0], ["Se", "4a", 0, 0, 0.6212], ["Se", "8b", 0, 0.2454, 0.22]], "relaxed_in": "r²SCAN+rVV10", "starting_structure": "a calculated one from the Open Quantum Materials Database"}, "ground_state": {"method": "r²SCAN+rVV10", "program": "dft", "energy_above_hull_meV_per_atom": 27, "magnetic_order": "none"}, "notes_on_the_results": {"notes": ["The zone's boundary is listed only where a wave doubles the cell. The softest mode there has 70% of its kinetic energy on Se and 30% on Ga, and moves the atoms mostly perpendicular to c. Se moves furthest.", "The remaining notes are on the crystal's structure and ground state.", "The crystal lies 27 meV per atom above another structure of this formula, a measured one (COD 2020137) in space group Cc."]}, "run_times": {"this_property": ["r²SCAN+rVV10 single point (10 atoms, 128 k-points): 27 s on 4 vCPUs (AMD EPYC).", "r²SCAN+rVV10 single point, 41 runs: from 15 s (10 atoms, 128 k-points) to 52 s (20 atoms, 64 k-points) on 16 vCPUs (AMD EPYC), summing to 22 min.", "r²SCAN DFPT permittivity and Born charges with their ground state (10 atoms, 75 k-points, further k-points of its own for the field's response): 41 s on 16 vCPUs (AMD EPYC).", "phonopy, phonon spectrum and thermal properties from given force constants (10 atoms): 3 s on 4 vCPUs (AMD EPYC).", "phonopy, phonon density of states from given force constants (10 atoms): 3 s on 4 vCPUs (AMD EPYC).", "phonopy, phonon dispersion from given force constants (10 atoms): 2 s on 4 vCPUs (AMD EPYC).", "Together these used 6.2 vCPU-hours."]}}